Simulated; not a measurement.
{"formula": "K2TlPaTe4", "space_group": "P2/m", "property": "effective masses", "method": {"name": "r²SCAN+rVV10 without spin–orbit coupling or phonons, as the bare bands' conductivity masses, averaged over each edge's carriers at 300 K", "program": "The DFT code and BoltzTraP2 26.3.1"}, "notes": ["A carrier's mass is the harmonic mean over directions.", "The distance to the next band is the least at one k-point, among the states within 0.1 eV of the edge.", "Values are capped at 50 mₑ. A heavier mass is only rough, and the interpolation's noise can make it far too light.", "In reality an actinide's 5f bands are much changed by spin–orbit coupling and by correlation, which are left out, so the figures for any edge that is made of them are only a rough guide.", "Coordinates of k are in the reciprocal axes of the conventional cell.", "The remaining notes are on the crystal's structure and ground state.", "Few compounds of Pa have been made, so a missing competing phase is likelier than usual.", "The ground state's two gaps alone don't show whether spin–orbit coupling has inverted the bands.", "Without spin–orbit coupling, a narrow gap in r²SCAN+rVV10 of a compound of Sb, Te, Hg or Tl can be too wide as well as too narrow.", "With spin–orbit coupling a gap in r²SCAN+rVV10 is usually too narrow, unless the bands are inverted, so it needn't be nearer the real one than the gap without."], "caution": "Some of these results are doubtful; see the notes after them.", "structure": {"cell": {"a": 8.23, "b": 4.587, "c": 8.335, "beta": 107.46}, "sites": [["K", "1a", 0, 0, 0], ["K", "1f", 0, 0.5, 0.5], ["Tl", "1e", 0.5, 0.5, 0], ["Pa", "1g", 0.5, 0, 0.5], ["Te", "2m", 0.2861, 0, 0.7244], ["Te", "2n", 0.2925, 0.5, 0.287]], "relaxed_in": "r²SCAN+rVV10", "starting_structure": "a calculated one from the Alexandria database"}, "values": {"electron_mass_mₑ": 10, "electron_masses_by_direction_mₑ": {"along b": 3.7, "at 10° from the normal to the ab plane": "over 50", "at 10° from a": "over 50"}, "electron_density_of_states_mass_mₑ": 13, "effective_density_of_conduction_states_at_300_K_per_cm3": 1.2e+21, "conduction_bottom_at": "zone-boundary point k = (0.5, 0.5, −0.5)", "distance_to_the_next_conduction_band_eV": 0.01, "hole_mass_mₑ": 0.75, "hole_masses_by_direction_mₑ": {"at 7° from the normal to the ab plane": 0.41, "along b": 0.82, "at 7° from a": 2.9}, "hole_density_of_states_mass_mₑ": 0.92, "effective_density_of_valence_states_at_300_K_per_cm3": 2.2e+19, "valence_top_at": "zone-boundary point k = (0, 0, 0.5)", "distance_to_the_next_valence_band_eV": 0.49}, "ground_state": {"method": "r²SCAN+rVV10", "program": "dft", "energy_above_hull_meV_per_atom": 13, "magnetic_order": "none"}, "notes_on_the_results": {"notes": ["Electrons, whose edge lies at the zone-boundary point k = (0.5, 0.5, −0.5): 3.69 mₑ along b, 81 at 10° from the normal to the ab plane and 220 at 10° from a, with a harmonic mean of 10.4. Their density-of-states mass, with all bands and valleys, is 13.0 mₑ. At the edge's own wavevector, the next band lies 0.05 eV higher. Among the states within 0.1 eV of the edge, that vertical distance falls to about 0.01 eV.", "HSE06 puts the conduction bottom at zone-boundary point k = (0, 0.5, 0.5), so the electrons' masses may differ from these.", "The gap of these bands, 0.53 eV, is well under HSE06's with spin–orbit coupling, 0.93, so their edges may be other states than the real ones, or have other shapes."], "on_the_method": {"known_error": "We have no test on bands as narrow as its electrons', whose masses depend strongly on the functional, and whose real carriers often hop as small polarons."}}, "run_times": {"this_property": ["r²SCAN+rVV10 single point with band energies, 6 runs (8 atoms, 80 k-points): from 12 s (bands at 52 k-points) to 24 s (bands at 320 k-points) on 16 vCPUs (Intel Xeon), summing to 1.7 min.", "BoltzTraP2, band interpolation and Boltzmann transport (8 atoms, 5 bands, 687 irreducible k-points): 20 s on 4 vCPUs (Intel Xeon).", "Together these used 28 vCPU-minutes."]}}